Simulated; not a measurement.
{"formula": "GdScO3", "space_group": "Pnma", "property": "the gap and the moments in a hybrid functional", "method": {"name": "a hybrid functional, starting from the crystal as relaxed in r²SCAN", "program": "dft", "settings": {"hybrid": "PBE0"}, "run_in": "PBE0", "as_run": ["The DFT code calculated the crystal as relaxed in r²SCAN, with no atom moved and in its magnetic order, in PBE0, which has 25% exact exchange at every range, with the rest of exchange and correlation from PBE."], "in_general": "Bands and any moments are made self-consistent in the hybrid from the ground state's magnetic order, with atoms held and without spin–orbit coupling. The less a crystal screens, the more exact exchange it needs. In our tests against 125 nonmagnetic solids' measured gaps, HSE06 was mostly nearer where PBE0 gave under 5 eV, which averaged 0.5 too wide. PBE0 was nearer above. Beyond 6.5 eV both fell short. The DFT code gives the levels and the moments, and our own scripts find the band edges among them."}, "notes": ["The DFT code calculated the crystal as relaxed in r²SCAN, with no atom moved and in its magnetic order, in PBE0, which has 25% exact exchange at every range, with the rest of exchange and correlation from PBE."], "structure": {"cell": {"a": 5.75, "b": 7.944, "c": 5.479}, "sites": [["Gd", "4c", 0.0609, 0.25, 0.4819], ["Sc", "4a", 0, 0, 0], ["O", "4c", 0.4498, 0.25, 0.6221], ["O", "8d", 0.1953, 0.5638, 0.6929]], "relaxed_in": "r²SCAN", "starting_structure": "a measured one from the Crystallography Open Database"}, "values": {"band_gap_by_PBE0_in_eV": 6.95}, "notes_on_the_results": {"notes": ["Band gap (PBE0): 6.95 eV, direct, at Γ. r²SCAN's own gap is 4.62 eV, and direct.", "Moments in PBE0: Gd 6.86 (6.85 before) μB, with a net moment of 0.00 μB per formula unit."]}, "run_times": {"this_calculation": ["PBE0 single point with band energies (20 atoms, 24 k-points, bands at 5 k-points, spin-polarised): 2.3 min on 16 vCPUs (Intel Xeon)."]}}